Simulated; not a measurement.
{"step": "RuH(PF3)2* → Ru(PF3)2* + H*", "face": "CsCl-type RuSi(110)", "about": "Part of a network of reactions for the thermal atomic layer deposition of RuSi on itself. The slab was cut from the crystal at rev-vdW-DF2's lattice (a = 2.931 Å), and is 6.3 Å thick, with its lowest 50% of atoms held and Ru and Si outermost. In rev-vdW-DF2 it had the lowest surface energy of 8 endings of 5 low-index faces that aren't polar, each in its smallest cell, at chemical potentials midway between those of the film's equilibria with its two neighbouring solids. In rev-vdW-DF2's tests of this slab with Cl, CO and an adatom, a finer k-mesh than the energies' moved an energy of adsorption by up to 0.03 eV (1.5%), a wider cell (where the site was the same) by 0.02 eV (1.1%), and more held layers by 0.04 eV (2.2%), where the percentages are of those energies' mean size. The film is taken to be this form of the crystal, though it may grow in another, or be amorphous.", "method": "Plane-wave PAW DFT in our DFT code. rev-vdW-DF2 made the structures and vibrations, from starts that learned potentials proposed, and r²SCAN+rVV10, optB88-vdW and RPBE are single points on those structures. optB88-vdW is close kin to rev-vdW-DF2, so their agreement shows little, and RPBE has no dispersion, so it binds large fragments too weakly. A star marks what is adsorbed. Each fragment is alone in its cell on a clean face, where a film that grows is crowded and rough. Energies are electronic, with no zero-point energy unless they say so. The slab is Ru32Si32, with its lowest 32 atoms held, in a cell of 0.97 nm² by 25 Å, with a dipole correction. Its k-mesh is 2×2 shifted for structures and 3×3 for energies, which are extrapolated from a Gaussian smearing of 0.2 eV. Each energy had a search for lower electronic states. rev-vdW-DF2's also tested for a magnet, and the other methods have spin only where it found one. Wavenumbers are with the slab held still, so by the reduced mass the stretch of a bond to one of its atoms is too low, by up to about half where that atom is much the lighter. Reactants and products are each at their lowest found, and apart, from runs that aren't among those timed here. Atoms count as bonded within 1.22 times the sum of their covalent radii plus 0.1 Å, and hollows of different stacking aren't told apart.", "search": "The learned potential PET-MAD began 18 scans and 40 guesses with the bonds half made, and refined the lowest, which it also tried at 24 other places. Another learned potential climbed from 32 copies of the lowest tops. DFT tried 3 of the lowest paths, and a lower one may exist. Moves between sites and conformers are taken to be faster than the step. One calculator jumped between all these structures, which is the likely cause of any warning on its trajectory's energy.", "known_errors": ["Against 15 barriers of small molecules on Ru, Rh, Ir and NiAl, derived from measurements (three are those of functionals that match molecular beams, one of them RPBE), the mean absolute error was 0.41 eV (46% of the mean size) in rev-vdW-DF2, 0.50 (55%) in r²SCAN+rVV10, 0.35 (39%) in optB88-vdW and 0.16 (18%) in RPBE. On average rev-vdW-DF2 put the 7 from the gas 0.56 eV (77%) too low, the 5 splittings on the surface 0.29 eV (31%) too low and the 3 recombinations 0.28 eV (22%) too high. In rev-vdW-DF2, 29 differences between them of over 0.2 eV (0.87 on average) were 58% off, and 86% had the right sign. So rev-vdW-DF2 missed our pass mark (0.2 eV and 25%, with differences under 50% off and 85% right in sign). RPBE met it. Trends between faces are barely tested. No measured case had a halogen, a precursor or a large ligand, or was on Mo or a silicide.", "In all 26 whole reactions that were checked against tabulated enthalpies (of metal halides, carbonyls and RuO₄), all four methods put the way from the gaseous precursor to the film too far uphill, by a mean 1.6 to 1.9 eV a molecule (47% to 57% of the mean size). Their spread doesn't show this error, and how it's shared among the steps is unknown.", "A random 162 steps were searched again on PET-MAD alone, about three times as hard and from another seed. In rev-vdW-DF2 its top was over 0.1 eV lower (about 14% of a typical barrier) in 24, and that much higher in 11. Only 10 of the lower ones were converged saddles that lead to the products, and those were at most 0.5 eV lower.", "As a test of the program alone, VASP made r²SCAN+rVV10 single points on the same structures for 1099 steps of smaller fragments without spin. Its barriers differed from our DFT code's by a mean 0.004 eV (0.6% of their mean size), and by at most 0.03."], "outcome": "The top is a saddle that was converged on DFT's forces, with a negative curvature along its mode. DFT relaxations from its two sides gave the structures before and after it. Those could stop at 0.05 eV/Å, so either may be a shelf and no true minimum.", "top_above_the_reactants_eV": {"rev-vdW-DF2": 0.59, "r²SCAN+rVV10": 0.66, "optB88-vdW": 0.61, "RPBE": 0.62, "range": "0.07 eV, 11% of their mean size (0.07 eV without RPBE)"}, "reaction_energy_eV": {"rev-vdW-DF2": 0.27, "r²SCAN+rVV10": 0.31, "optB88-vdW": 0.25, "RPBE": 0.31, "range": "0.06 eV, 21% of their mean size (0.06 eV without RPBE)", "signs": "agree"}, "rates": {"about": "By transition-state theory, at kT/h over the highest in free energy of the top and the two sides, with no tunnelling, diffusion or count of equivalent paths. Where two fragments meet, a constant is per site, and is to be multiplied by both coverages. The adsorbate's atoms vibrate harmonically on a rigid slab, with imaginary modes and those under 50 cm⁻¹ raised to that, which understates the entropy of what is loosely bound.", "°C": [200, 300, 400], "forward": {"rev-vdW-DF2_zero_point_change_to_the_top_eV": -0.08, "rev-vdW-DF2_prefactor_over_the_top_at_300_°C_per_s": "9.0e+12", "log10_rate_constant_per_s": {"rev-vdW-DF2": [7.4, 8.4, 9.2], "r²SCAN+rVV10": [6.6, 7.8, 8.6], "optB88-vdW": [7.2, 8.3, 9.0], "RPBE": [7.1, 8.2, 8.9], "range": [0.8, 0.6, 0.6], "range_without_RPBE": [0.8, 0.6, 0.6]}}, "backward": {"rev-vdW-DF2_zero_point_change_to_the_top_eV": -0.04, "rev-vdW-DF2_prefactor_over_the_top_at_300_°C_per_s": "4.5e+12", "log10_rate_constant_per_s": {"rev-vdW-DF2": [9.7, 10.2, 10.6], "r²SCAN+rVV10": [9.3, 9.9, 10.4], "optB88-vdW": [9.3, 9.9, 10.3], "RPBE": [9.8, 10.3, 10.7], "range": [0.5, 0.4, 0.4], "range_without_RPBE": [0.4, 0.3, 0.3]}}}, "in_rev-vdW-DF2": {"apart": {"RuH(PF3)2*": "Ru to 2 Ru and 2 Si; H to 1 Ru", "Ru(PF3)2*": "Ru to 2 Ru and 2 Si", "H*": "H to 1 Ru"}, "along_the_path": {"before": {"eV_against_the_top_on_the_structures_mesh": -0.59, "parting_Ru1–H10_Å": 1.79, "bonded": "Ru to 2 Ru and 2 Si; H to 1 Ru"}, "top": {"eV_against_the_top_on_the_structures_mesh": 0.0, "parting_Ru1–H10_Å": 2.87, "bonded": "Ru to 2 Ru and 2 Si; H to 2 Ru"}, "after": {"eV_against_the_top_on_the_structures_mesh": 0.0, "parting_Ru1–H10_Å": 3.15, "bonded": "Ru to 2 Ru and 2 Si; H to 2 Ru and 1 Si"}}, "at_the_top": {"bonds_to_the_slab_Å": {"Ru1–Si(s)": [2.29, 2.41], "Ru1–Ru(s)": [2.82, 2.87], "H10–Ru(s)": [1.79, 1.91]}, "own_bonds_Å": {"Ru1–P3": 2.21, "F2–P3": 1.58, "P3–F4": 1.59, "P3–F5": 1.59, "Ru1–P7": 2.23, "F6–P7": 1.58, "P7–F8": 1.59, "P7–F9": 1.58}, "bader_charge_e": -0.77, "bader_charges_e": {"Ru1": -0.43, "F2": -0.79, "P3": 2.32, "F4": -0.81, "F5": -0.81, "F6": -0.79, "P7": 2.33, "F8": -0.81, "F9": -0.8}, "work_function_eV": {"clean": 5.14, "with_it": 5.6}, "d_band_centre_of_the_bonded_atoms_when_clean_eV": -1.33, "largest_move_of_a_slab_atom_Å": 0.22, "wavenumbers_cm-1": "73i 21 28 35 36 46 82 99 118 142 180 183 194 225 274 285 339 347 352 361 481 495 620 762 786 790 800 809 849 1212", "structure_Å": "Ru1 0.00 0.00 1.74; F2 1.22 -0.87 4.65; P3 1.33 -1.14 3.09; F4 1.22 -2.72 3.16; F5 2.92 -1.04 3.03; F6 -1.58 -0.15 4.65; P7 -1.71 0.29 3.14; F8 -3.07 -0.48 2.86; F9 -2.32 1.72 3.41; H10 -1.03 2.59 1.05; Si(s) 1.02 1.24 -0.05; Si(s) -0.85 -1.35 0.10; Ru(s) 1.81 -1.21 -0.14; Ru(s) -1.67 1.36 -0.08; Ru(s) 0.11 3.59 -0.11"}}, "run_times": ["a search for a fragment's poses with the learned potential PET-MAD (74 atoms): 830 s on 16 vCPUs (Intel Xeon).", "a search for a step's saddles with the learned potential PET-MAD (74 atoms): 1,477 s on 16 vCPUs (AMD EPYC).", "rev-vdW-DF2 search for a saddle and its ends in our DFT code, with the learned potential PET-MAD choosing the steps, 2 runs (74 atoms): 247 to 2,906 s each on 16 vCPUs (AMD EPYC, Intel Xeon).", "rev-vdW-DF2 relaxation of a slab in our DFT code (64 atoms): 22 s on 16 vCPUs (AMD EPYC).", "rev-vdW-DF2 single point on a slab in our DFT code, with a search for lower electronic states, 3 runs (64 to 74 atoms): 13 to 455 s each on 16 vCPUs (AMD EPYC, Intel Xeon).", "r²SCAN+rVV10 single point on a slab in our DFT code, with a search for lower electronic states, 2 runs (64 to 74 atoms): 79 to 134 s each on 16 vCPUs (AMD EPYC, Intel Xeon).", "optB88-vdW single point on a slab in our DFT code, with a search for lower electronic states, 2 runs (64 to 74 atoms): 22 to 48 s each on 16 vCPUs (AMD EPYC, Intel Xeon).", "RPBE single point on a slab in our DFT code, with a search for lower electronic states, 2 runs (64 to 74 atoms): 19 to 23 s each on 16 vCPUs (AMD EPYC).", "searches for saddles and their ends with a learned potential, and not DFT (74 atoms): 16 s on one shared H100.", "rev-vdW-DF2 force constants of an adsorbate by finite differences in our DFT code, 2 runs (74 atoms): 342 to 1,040 s each on 16 vCPUs (AMD EPYC, Intel Xeon)."]}